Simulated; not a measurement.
{"material": "amorphous Ti₅₈La₂₂Ge₂₀ oxide", "family": "optical oxide films and glasses", "design": {"base": "Ti", "second": "La", "second_percent": 22, "third": "Ge", "third_percent": 20, "fourth": null, "fourth_percent": 0}, "nominal_atomic_percent": {"Ge": 6.92, "La": 7.61, "O": 65.4, "Ti": 20.07}, "method": "One cell of this glass, which learned potentials quenched from the melt and DFT then relaxed. One cell's values scatter about the glass's. Springs kept the hot anions from pairing. So fast a quench leaves more disorder than a real glass has, and the composition may really crystallise or unmix. VASP then calculated the cells in r²SCAN+rVV10 at one k-point, without spin. A cell counts as relaxed if no force is over 0.15 eV/Å. A learned potential proposes how the ions follow a strain or a field, and directions in which it slides are pinned. That can leave one cell's modulus a fifth too high. The moduli are Voigt's averages, an upper bound. Neighbours are counted within 1.32 times the cation's usual distance to its three nearest anions, and their means are over the cations. The mean bond length averages each kind of bond's median. The formation energy is from the elements' crystals and molecules, whose runs had their own cutoff and k-meshes, with no correction. The electrons' responses are plain r²SCAN's. The spectrum is of independent electrons on a finer mesh, with the empty bands raised by HSE06's shift. Tauc's line is fitted where α is 30,000 to 200,000 per cm, and no gap is given where it ends well below the cells' lowest transitions. The index is at 633 nm, from ε∞ in a finite field, with that spectrum's dispersion.", "check_against_measurements": {"summary": "Against measurements on dense films and bulk glasses of oxides and oxynitrides, this method's mean error, and its root-mean-square error in a change, were: density 1% low and 5% (45 cases); Young's modulus 18% low and 21% (29 cases); index 1% high and 3% (34 cases); dielectric constant κ 3% low and 37% (76 cases); Tauc gap 13% low and 23% (31 cases, and 1 with no value). Over amorphous materials of all sorts, they were 1% high and 2% for 50 bond lengths, and 1% high and 13% for 53 coordination numbers. No formation energy or thermal conductivity was compared.", "properties": {"density": {"bar": "met", "least_change_taken_as_resolved": "12%"}, "Young's modulus": {"bar": "missed, with an error in a change of 21% (23% among films), against a bar of 11% and 64% for predicting no change", "least_change_taken_as_resolved": "26%"}, "refractive index": {"bar": "missed, with an error in a change of 4.1% among films, against a bar of 3.5% and 19% for predicting no change", "least_change_taken_as_resolved": "7%"}, "dielectric constant κ": {"bar": "missed, with an error in a change of 37% (45% among films), against a bar of 15% and 90% for predicting no change", "least_change_taken_as_resolved": "57%"}, "Tauc gap": {"bar": "missed, with an error in a change of 23%, against a bar of 9% and 39% for predicting no change", "least_change_taken_as_resolved": "26%"}, "mean bond length": {"bar": "missed, with an error in a change of 2.7% among films, against a bar of 2% and 22% for predicting no change", "least_change_taken_as_resolved": "4%"}, "mean coordination number": {"bar": "missed, with an error in a change of 13% (15% among films), against a bar of 10% and 69% for predicting no change", "least_change_taken_as_resolved": "17%"}}}, "atoms_in_the_cell": {"Ge": 7, "La": 6, "O": 63, "Ti": 20}, "density_g_per_cm3": 4.703, "youngs_modulus_gpa": 118.076, "mean_coordination": 5.909, "mean_bond_length_angstrom": 2.062, "formation_energy_ev_per_atom": -3.091, "bulk_modulus_gpa": 103.322, "shear_modulus_gpa": 45.083, "failures": [], "structure_from_the_learned_potential": {"cubic_cell_side_angstrom": 10.553, "positions_angstrom": {"Ge": [[5.431, 7.914, 6.038], [7.197, 7.152, 3.494], [3.629, 3.573, 6.993], [7.175, 1.04, 8.808], [6.445, 3.344, 5.263], [10.55, 1.373, 2.802], [9.438, 10.434, 0.026]], "La": [[1.536, 9.224, 5.141], [3.12, 8.019, 9.045], [8.132, 10.464, 5.61], [9.509, 4.646, 2.263], [6.184, 9.628, 0.734], [9.076, 5.98, 6.021]], "O": [[3.738, 10.12, 0.18], [6.412, 1.086, 7.176], [7.465, 2.843, 8.808], [4.919, 3.891, 5.873], [7.111, 5.071, 1.429], [10.067, 9.606, 9.133], [6.371, 3.829, 3.561], [8.714, 8.986, 0.859], [7.856, 0.628, 10.411], [5.848, 9.617, 5.809], [4.822, 4.401, 0.381], [4.945, 1.68, 2.657], [10.388, 7.759, 2.698], [5.58, 1.039, 9.691], [0.303, 2.47, 7.677], [2.886, 5.854, 4.576], [2.409, 0.14, 2.812], [2.251, 3.511, 5.928], [0.924, 6.671, 8.527], [5.303, 7.599, 10.214], [4.653, 5.802, 2.406], [6.758, 7.497, 1.859], [7.625, 4.037, 6.318], [0.68, 2.532, 1.532], [10.066, 8.199, 6.255], [3.677, 0.89, 5.172], [3.511, 4.765, 8.28], [9.325, 2.305, 5.696], [1.761, 8.465, 0.538], [8.793, 0.868, 7.778], [4.946, 7.382, 7.651], [8.244, 5.83, 3.859], [7.149, 7.36, 6.66], [1.294, 5.29, 2.469], [10.082, 10.463, 3.916], [0.8, 0.606, 6.225], [3.075, 2.558, 10.44], [0.178, 4.44, 4.743], [3.925, 2.017, 7.715], [10.338, 6.315, 0.532], [5.731, 7.002, 4.478], [1.234, 2.075, 3.964], [3.726, 8.172, 5.289], [7.013, 9.116, 8.888], [6.774, 1.685, 4.733], [8.122, 8.544, 4.034], [1.439, 9.182, 7.65], [4.503, 8.689, 2.38], [9.041, 4.229, 10.442], [10.395, 0.035, 1.559], [2.282, 7.876, 2.961], [7.457, 0.095, 2.621], [1.15, 4.16, 9.817], [8.965, 6.954, 8.63], [2.707, 6.124, 0.201], [3.373, 3.474, 3.12], [6.624, 2.699, 1.197], [10.167, 1.418, 9.861], [6.715, 5.65, 9.575], [4.035, 10.105, 7.997], [8.993, 2.31, 2.864], [9.594, 4.546, 7.846], [1.849, 0.845, 9.184]], "Ti": [[5.078, 3.731, 2.202], [1.215, 6.931, 1.478], [7.26, 4.05, 10.364], [6.757, 7.419, 8.56], [2.951, 9.329, 1.727], [7.135, 1.801, 2.781], [9.319, 9.153, 2.612], [1.902, 4.491, 4.033], [0.424, 0.524, 8.113], [0.582, 2.442, 5.8], [3.878, 7.11, 3.616], [10.453, 8.122, 8.033], [4.772, 0.42, 6.651], [3.09, 4.527, 10.042], [5.743, 6.213, 0.816], [10.12, 5.565, 9.373], [1.105, 2.404, 10.33], [3.343, 1.576, 3.541], [8.884, 2.901, 7.451], [3.791, 1.01, 9.473]]}}, "structure_relaxed_by_dft": {"cubic_cell_side_angstrom": 10.53, "positions_angstrom": {"Ge": [[5.395, 7.911, 6.029], [7.159, 7.116, 3.497], [3.619, 3.603, 6.977], [7.188, 0.825, 8.773], [6.415, 3.349, 5.253], [0.013, 1.366, 2.804], [9.43, 10.378, 0.055]], "La": [[1.493, 9.169, 5.103], [3.113, 8.03, 9.032], [8.091, 10.422, 5.575], [9.465, 4.634, 2.234], [6.141, 9.659, 0.816], [9.061, 5.948, 6.003]], "O": [[3.717, 10.109, 0.205], [6.426, 1.087, 7.139], [7.484, 2.721, 8.813], [4.898, 3.95, 5.851], [7.086, 5.073, 1.385], [10.08, 9.541, 9.152], [6.364, 3.825, 3.539], [8.693, 8.923, 0.886], [7.858, 0.617, 10.438], [5.795, 9.613, 5.75], [4.814, 4.408, 0.359], [4.943, 1.659, 2.589], [10.366, 7.718, 2.74], [5.576, 1.008, 9.667], [0.301, 2.45, 7.699], [2.857, 5.824, 4.542], [2.37, 0.134, 2.848], [2.217, 3.528, 5.941], [0.907, 6.64, 8.498], [5.403, 7.66, 10.15], [4.653, 5.788, 2.39], [6.714, 7.487, 1.869], [7.599, 4.005, 6.33], [0.701, 2.498, 1.506], [10.042, 8.167, 6.219], [3.714, 0.982, 5.149], [3.494, 4.802, 8.265], [9.307, 2.262, 5.702], [1.724, 8.462, 0.537], [8.824, 0.783, 7.75], [4.958, 7.408, 7.67], [8.211, 5.794, 3.846], [7.132, 7.415, 6.668], [1.271, 5.249, 2.446], [10.07, 10.427, 3.929], [0.86, 0.609, 6.223], [3.068, 2.581, 10.385], [0.142, 4.452, 4.742], [3.942, 2.049, 7.709], [10.301, 6.311, 0.528], [5.702, 6.956, 4.492], [1.23, 2.121, 3.957], [3.692, 8.133, 5.278], [7.019, 9.291, 8.776], [6.737, 1.687, 4.709], [8.09, 8.503, 4.039], [1.442, 9.143, 7.626], [4.471, 8.682, 2.396], [8.992, 4.222, 10.396], [10.377, 0.003, 1.584], [2.271, 7.836, 2.938], [7.455, 0.1, 2.659], [1.133, 4.183, 9.808], [8.923, 6.962, 8.615], [2.709, 6.143, 0.22], [3.387, 3.472, 3.118], [6.635, 2.723, 1.183], [10.156, 1.383, 9.848], [6.699, 5.642, 9.512], [4.029, 10.107, 7.978], [8.981, 2.305, 2.859], [9.563, 4.521, 7.831], [1.855, 0.821, 9.174]], "Ti": [[5.069, 3.764, 2.185], [1.21, 6.918, 1.471], [7.214, 3.986, 10.276], [6.784, 7.498, 8.553], [2.92, 9.322, 1.737], [7.124, 1.816, 2.779], [9.295, 9.111, 2.629], [1.852, 4.464, 4.013], [0.43, 0.489, 8.107], [0.592, 2.419, 5.82], [3.864, 7.069, 3.607], [10.436, 8.091, 8.007], [4.778, 0.453, 6.625], [3.067, 4.538, 10.019], [5.777, 6.205, 0.77], [10.078, 5.54, 9.356], [1.103, 2.397, 10.279], [3.361, 1.585, 3.503], [8.851, 2.852, 7.454], [3.799, 1.017, 9.444]]}}, "run_times": ["melt and quench on the learned potential PET-MAD-S 1.6 (with VASP's single points, to correct its pressure), 6 runs (96 to 104 atoms): 8,618 to 12,144 s each on 4 vCPUs (AMD EPYC).", "r²SCAN+rVV10 relaxation in VASP, 6 runs (96 to 104 atoms): 813 to 2,194 s each on 16 vCPUs (AMD EPYC, Intel Xeon).", "r²SCAN response to a field in VASP, 4 runs (101 to 104 atoms): 1,683 to 4,493 s each on 16 vCPUs (AMD EPYC, Intel Xeon).", "r²SCAN+rVV10 force constants in VASP, 4 runs (101 to 104 atoms): 1,426 to 2,456 s each on 16 vCPUs (AMD EPYC).", "r²SCAN+rVV10 elastic constants in VASP, 6 runs (96 to 104 atoms): 2,284 to 3,742 s each on 16 vCPUs (AMD EPYC).", "HSE06 levels in VASP, 4 runs (101 to 104 atoms): 252 to 479 s each on 16 vCPUs (AMD EPYC, Intel Xeon).", "r²SCAN optical spectrum in VASP, 4 runs (101 to 104 atoms): 757 to 1,482 s each on 16 vCPUs (AMD EPYC)."]}